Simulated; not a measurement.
{"formula": "Rb2PbCdCl6", "space_group": "Fm-3m", "property": "spin–orbit splittings at the band edges", "method": {"name": "r²SCAN with spin–orbit coupling", "program": "dft", "known_error": "In our tests on 11 semiconductors with no atom heavier than tellurium, r²SCAN's split-off energies were typically 5% under the measured ones (in Carrier and Wei, arXiv:cond-mat/0403409), while its gaps are usually too narrow, and its spin splittings have had only one test against measurement (Sakano et al., arXiv:1205.3005)."}, "notes": ["The bands, and so the gap, were made self-consistent with spin–orbit coupling, with no atom moved.", "The crystal has an inversion, which with time reversal keeps every level twofold, so no band's spins are split.", "The remaining notes are on the crystal's structure and ground state.", "Without spin–orbit coupling, the gap in r²SCAN+rVV10 of a halide of Tl or Pb is typically about 10% too narrow.", "With spin–orbit coupling a gap in r²SCAN+rVV10 is usually too narrow, so it needn't be nearer the real one than the gap without."], "structure": {"cell": {"a": 10.778}, "sites": [["Rb", "8c", 0.25, 0.25, 0.25], ["Pb", "4a", 0, 0, 0], ["Cd", "4b", 0.5, 0.5, 0.5], ["Cl", "24e", 0.2598, 0, 0]], "relaxed_in": "r²SCAN+rVV10", "starting_structure": "a calculated one from the Alexandria database"}, "values": {"r²SCAN_gap_without_the_coupling_eV": 2.98, "r²SCAN_gap_with_the_coupling_eV": 2.74, "valence_top_at": "X", "conduction_bottom_at": "L", "valence_spin_splitting_meV": 0, "valence_spin_splitting_coefficient_α_eV_Å": 0, "conduction_spin_splitting_meV": 0, "conduction_spin_splitting_coefficient_α_eV_Å": 0}, "ground_state": {"method": "r²SCAN+rVV10", "program": "dft", "energy_above_hull_meV_per_atom": 56, "magnetic_order": "none"}, "notes_on_the_results": {"notes": ["Without the coupling, neither edge is a threefold level that lies clear of the other bands, so no split-off energy is given."]}, "run_times": {"this_property": ["r²SCAN single point, 2 runs (10 atoms): 8 s (3×3×3 k-mesh) and 11 s (5×5×5 k-mesh) on 4 vCPUs (Intel Xeon).", "r²SCAN single point with band energies, 3 runs (10 atoms, 3×3×3 k-mesh): from 9 s (bands at 7 k-points) to 11 s (bands at 22 k-points) on 4 vCPUs (Intel Xeon), summing to 29 s.", "r²SCAN+SOC single point with band energies (10 atoms, 3×3×3 k-mesh, with a search for the band edges over many further k-points): 11 s on 16 vCPUs (Intel Xeon).", "Together these used 6.1 vCPU-minutes."]}}